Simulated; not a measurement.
{"formula": "Sr2Mn2Si2C", "space_group": "C2/m", "property": "altermagnetism and spin splitting", "method": {"name": "r²SCAN", "program": "dft", "known_error": "Its classing of a given order agreed with a second analysis for all 137 antiferromagnets in our tests, so it is as sure as the calculated order and structure."}, "notes": ["These values belong to the calculated collinear order, which may well not be the real one, and another order would have others.", "In the calculated order, spins are opposed in all of the Mn–Mn pairs at 3.09 Å and in none at 3.74 Å. The real crystal's pattern can be another.", "The remaining notes are on the crystal's structure and ground state.", "r²SCAN can give a metal moments that are too large, or that the real one lacks, and can choose the wrong order."], "structure": {"cell": {"a": 11.315, "b": 4.257, "c": 7.435, "beta": 131.25}, "sites": [["Sr", "4i", 0.43, 0, 0.6943], ["Mn", "4i", 0.1956, 0, 0.0821], ["Si", "4i", 0.1494, 0, 0.7094], ["C", "2a", 0, 0, 0]], "relaxed_in": "r²SCAN", "starting_structure": "a calculated one from the Alexandria database"}, "values": {"is_altermagnet": false, "largest_spin_moment_within_a_sphere_μB": 2.65}, "ground_state": {"method": "r²SCAN", "program": "dft", "energy_above_hull_meV_per_atom": 98, "magnetic_order": "antiferromagnetic"}, "notes_on_the_results": {"notes": ["It isn't an altermagnet, since a translation takes one spin's atoms to the other's, which makes the two spins' bands the same at every k-point. None of the orders that were searched is one."]}}